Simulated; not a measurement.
{"material": "amorphous SiO₂/largely crystalline HfO₂ with an oxide layer of 75% Be and 25% Ce", "family": "dipole layers between amorphous silica and largely crystalline hafnia", "design": {"dopant": "Be", "codopant": "Ce", "share": 25}, "added_cations_1e14_per_cm2": {"Be": 5.44, "Ce": 1.81}, "method": "Learned potentials made this structure. NEP89 quenched the two films, and PET-MAD relaxed them, and then, with every mass set to 25 u, melted the middle of the stack at 5000 K, held it at 3200 K for 4.5 ps, cooled it to 1400 K in 9 ps and then to 100 K, and relaxed it. r²SCAN at 500 eV (PAW, Γ point, dipole correction) then relaxed it for up to 12 steps, towards 0.12 eV/Å. Atoms tagged 0 stayed where the potentials put them, and those tagged 2 moved as one body. The undoped stacks' and crystalline oxides' values were calculated beforehand in the DFT code, with the same PAW files. A threshold shift is the vacuum step of a blank, which is the same stack with a layer of HfO₂, less this stack's.", "check_against_measurements": "This method missed its check: for six elements, differences between mean shifts were 0.32 V off, where 0.25 was allowed and predicting no change gives 0.44. That supports a large change's direction, and not its size. The other quantities are unchecked. No measured shift was compared for Be. No measured shift was compared for Ce.", "limits": "There is no silicon channel, gate metal or fixed charge, and the layer was put at the interface by hand. The potentials have no explicit long-range electrostatics. PET-MAD's energies favour large dipoles more than r²SCAN's do, so it probably exaggerates differences between layers. The slab's free faces can set its gap. The melt's height is fixed by an assumed volume for each oxide, which the added thickness mostly repeats.", "note": "This is one small glass. Its step scatters from glass to glass by 0.6 to 1.2 V, depending on the layer, so only the mean of many is a prediction. A state's shares are as the DFT code divides it among the atoms, and another division would give other shares.", "zero_of_the_shifts": "The blank only adds HfO₂ to HfO₂, which should shift nothing, yet its vacuum step lies 0.26 ± 0.05 V from that of the stack with no layer, for an unknown cause. So the zero of these shifts is unsure by about that much, and those from the blank were mostly more negative than the measured ones. This layer's mean shift is negative from the blank and positive from the stack with no layer, so the calculation doesn't show which way it moves a threshold.", "threshold_shift_of_all_cells_V": {"mean": -0.1, "standard_error": 0.067, "cells": 124, "mean_from_the_stack_with_no_layer": 0.153}, "r2SCAN": {"vacuum_step_hafnia_less_silica_eV": -1.158, "slab_gap_eV": 1.477, "highest_filled_state_shares": {"O": 0.95, "Si": 0.0, "Hf": 0.05, "Be": 0.0, "Ce": 0.0}, "lowest_empty_state_shares": {"O": 0.02, "Si": 0.0, "Hf": 0.0, "Be": 0.0, "Ce": 0.98}, "threshold_shift_V": 0.142, "largest_force_left_eV_per_angstrom": 0.096, "dopants": {"Be": {"effective_coordination_number": 3.03, "oxygen_bond_angstrom": 1.594, "share_of_its_oxygens_on_Si": 0.59, "share_of_its_oxygens_on_Hf": 0.71}, "Ce": {"effective_coordination_number": 3.93, "oxygen_bond_angstrom": 2.169, "share_of_its_oxygens_on_Si": 0.5, "share_of_its_oxygens_on_Hf": 0.6}}, "Si_O_Si_bridges": 38, "oxygens_on_one_Si": 20, "O_O_bonds": 0}, "structure_from_the_learned_potentials": {"cell_angstrom": [10.5, 10.5, 28.0], "elements": "O Si O O O Si Si Si Si O O Si O O O O Si O O O O O O Si O Si O O O O O Si O O O O Si O O Si O O Si O Si Si O O O Si Si Si Si O Si Si O Si O O O Si Si O O O O O O O O O O Hf O O O Hf Hf Hf O O O Hf O O O O Hf Hf Hf Hf O Hf Hf O O O O O Hf Hf O O O Hf Hf Hf O O O O O O O Hf O O O O O O O Hf O O Hf Hf Hf O O Hf O O O O Hf O O O O O O Hf O O O Be Ce O Be O O Be Ce Be Be O O Be O O", "tags": "100111011111110000011000110101110111101010111000010100011101000001110001222211122121211111112122112221212221222211121112211212122111221122112212111111111111111111", "positions_angstrom": [[4.746, 9.898, 12.274], [4.524, 10.298, 5.665], [1.972, 4.996, 6.211], [3.031, 10.346, 9.529], [3.372, 7.618, 13.176], [4.508, 4.503, 11.998], [3.104, 3.962, 6.781], [8.385, 2.354, 17.488], [5.854, 9.547, 11.114], [0.707, 0.666, 10.467], [0.208, 0.053, 16.719], [1.712, 9.933, 10.354], [3.522, 9.904, 14.275], [3.565, 9.553, 17.05], [4.598, 0.019, 7.303], [3.506, 0.895, 5.001], [0.924, 6.164, 6.676], [7.426, 4.479, 6.058], [9.435, 8.549, 8.375], [0.84, 6.711, 12.581], [6.974, 0.156, 11.448], [1.912, 10.171, 6.606], [0.801, 6.593, 8.245], [9.848, 1.529, 6.009], [9.899, 4.436, 12.975], [0.039, 7.421, 16.586], [3.828, 8.836, 5.441], [9.18, 1.862, 11.675], [4.62, 3.964, 6.114], [3.072, 5.287, 11.964], [4.811, 6.251, 9.633], [10.467, 7.568, 9.198], [3.237, 8.404, 7.959], [7.556, 3.146, 13.221], [7.273, 6.223, 9.787], [5.722, 5.625, 11.994], [5.146, 10.117, 13.951], [7.57, 10.186, 7.258], [8.44, 4.197, 10.902], [2.565, 8.672, 6.485], [9.375, 9.836, 12.037], [9.697, 3.078, 6.416], [8.809, 3.426, 12.264], [6.284, 8.02, 11.356], [6.018, 6.562, 10.709], [2.15, 1.126, 5.884], [9.974, 0.565, 7.322], [9.91, 5.659, 6.292], [6.497, 2.114, 6.645], [4.706, 4.684, 9.126], [7.138, 0.727, 6.074], [8.548, 0.421, 11.141], [8.919, 4.444, 6.764], [8.658, 4.427, 8.382], [4.135, 9.626, 8.588], [8.573, 5.299, 9.753], [5.406, 9.496, 9.562], [2.328, 6.333, 12.959], [6.092, 4.233, 8.26], [2.087, 9.775, 11.946], [2.488, 2.455, 6.78], [8.942, 10.105, 8.14], [6.124, 3.7, 6.717], [1.508, 7.546, 6.002], [8.492, 1.073, 5.23], [9.714, 6.432, 10.099], [8.64, 0.279, 9.558], [1.014, 8.529, 9.943], [3.309, 4.565, 8.246], [6.03, 0.002, 5.129], [0.724, 1.404, 5.152], [4.63, 3.8, 10.505], [3.538, 2.606, 21.181], [5.288, 3.723, 21.462], [0.041, 5.133, 20.98], [5.281, 5.094, 22.931], [5.742, 8.601, 14.311], [9.411, 0.283, 15.206], [7.089, 4.897, 18.836], [7.041, 1.14, 22.571], [7.038, 10.383, 20.99], [8.735, 7.118, 13.059], [1.787, 10.344, 22.943], [3.399, 10.458, 18.875], [7.035, 7.857, 21.172], [5.072, 9.186, 19.2], [3.272, 6.936, 18.09], [2.279, 5.528, 14.392], [0.617, 0.774, 12.511], [5.023, 7.976, 17.524], [10.372, 4.706, 18.572], [3.907, 5.255, 18.968], [3.526, 5.134, 20.98], [2.413, 2.644, 17.578], [8.792, 3.722, 21.465], [8.785, 5.097, 22.932], [1.687, 9.18, 19.314], [1.416, 7.986, 15.918], [8.793, 10.344, 22.941], [5.288, 10.345, 22.945], [5.286, 8.975, 21.472], [7.635, 7.205, 14.911], [3.535, 10.382, 20.988], [5.805, 0.954, 14.424], [0.04, 2.607, 21.182], [3.532, 6.385, 22.566], [1.788, 3.724, 21.468], [0.025, 10.127, 18.753], [0.04, 10.384, 20.984], [0.034, 7.858, 21.175], [5.292, 2.287, 22.991], [1.78, 7.537, 22.995], [5.648, 6.346, 18.612], [3.695, 4.431, 17.168], [1.386, 4.173, 16.397], [3.539, 1.138, 22.571], [5.336, 3.922, 19.421], [0.716, 6.272, 17.544], [8.752, 3.883, 19.461], [1.791, 2.287, 22.999], [5.286, 7.534, 22.993], [0.72, 10.089, 14.191], [4.682, 3.641, 13.345], [7.033, 6.387, 22.561], [9.838, 3.128, 17.392], [7.031, 5.133, 20.976], [2.052, 10.112, 15.712], [8.786, 8.975, 21.468], [0.04, 1.136, 22.572], [10.021, 1.809, 14.074], [4.248, 7.049, 15.743], [2.538, 6.01, 16.357], [7.042, 2.608, 21.178], [8.782, 7.537, 22.992], [8.477, 9.205, 14.435], [1.802, 4.062, 19.176], [1.784, 8.975, 21.469], [3.534, 7.858, 21.181], [8.122, 1.508, 16.109], [4.018, 1.679, 18.171], [1.785, 5.095, 22.942], [8.789, 2.288, 22.998], [8.407, 1.225, 18.687], [0.034, 6.389, 22.565], [1.542, 1.13, 18.657], [1.806, 2.298, 12.849], [7.176, 3.473, 17.366], [8.346, 7.662, 17.865], [1.129, 3.381, 14.438], [7.055, 7.895, 16.885], [7.77, 0.122, 19.548], [6.795, 5.397, 14.954], [2.223, 1.662, 15.805], [4.448, 7.668, 14.379], [6.267, 3.292, 14.805], [8.978, 8.662, 13.042], [9.943, 6.113, 12.8], [8.627, 6.181, 18.374], [8.663, 9.364, 19.432], [3.208, 9.201, 12.805], [9.442, 6.739, 15.63], [9.728, 8.448, 17.528]]}, "structure_after_r2SCAN": {"cell_angstrom": [10.5, 10.5, 28.0], "elements": "O Si O O O Si Si Si Si O O Si O O O O Si O O O O O O Si O Si O O O O O Si O O O O Si O O Si O O Si O Si Si O O O Si Si Si Si O Si Si O Si O O O Si Si O O O O O O O O O O Hf O O O Hf Hf Hf O O O Hf O O O O Hf Hf Hf Hf O Hf Hf O O O O O Hf Hf O O O Hf Hf Hf O O O O O O O Hf O O O O O O O Hf O O Hf Hf Hf O O Hf O O O O Hf O O O O O O Hf O O O Be Ce O Be O O Be Ce Be Be O O Be O O", "tags": "100111011111110000011000110101110111101010111000010100011101000001110001222211122121211111112122112221212221222211121112211212122111221122112212111111111111111111", "positions_angstrom": [[4.729, 9.82, 12.362], [4.524, 10.298, 5.665], [1.972, 4.996, 6.211], [3.007, 10.338, 9.521], [3.339, 7.548, 13.245], [4.49, 4.46, 12.001], [3.104, 3.962, 6.781], [8.328, 2.312, 17.662], [5.819, 9.522, 11.162], [0.662, 0.558, 10.512], [0.029, -0.175, 16.795], [1.717, 9.875, 10.367], [3.451, 9.821, 14.366], [3.32, 9.454, 17.22], [4.598, 0.019, 7.303], [3.506, 0.895, 5.001], [0.924, 6.164, 6.676], [7.426, 4.479, 6.058], [9.435, 8.549, 8.375], [0.814, 6.642, 12.647], [6.923, 0.152, 11.464], [1.912, 10.171, 6.606], [0.801, 6.593, 8.245], [9.848, 1.529, 6.009], [9.92, 4.36, 12.988], [-0.147, 7.263, 16.774], [3.828, 8.836, 5.441], [9.149, 1.807, 11.694], [4.62, 3.964, 6.114], [3.039, 5.219, 11.996], [4.806, 6.239, 9.652], [10.456, 7.553, 9.199], [3.237, 8.404, 7.959], [7.569, 3.141, 13.258], [7.263, 6.171, 9.842], [5.686, 5.596, 12.025], [5.077, 10.037, 14.047], [7.57, 10.186, 7.258], [8.462, 4.152, 10.908], [2.565, 8.672, 6.485], [9.281, 9.768, 12.092], [9.697, 3.078, 6.416], [8.816, 3.375, 12.271], [6.274, 7.997, 11.379], [6.003, 6.533, 10.744], [2.15, 1.126, 5.884], [9.974, 0.565, 7.322], [9.91, 5.659, 6.292], [6.497, 2.114, 6.645], [4.704, 4.676, 9.128], [7.138, 0.727, 6.074], [8.506, 0.371, 11.163], [8.919, 4.444, 6.764], [8.658, 4.427, 8.382], [4.135, 9.626, 8.588], [8.577, 5.27, 9.769], [5.364, 9.481, 9.608], [2.306, 6.265, 13.009], [6.092, 4.233, 8.26], [2.093, 9.674, 11.96], [2.488, 2.455, 6.78], [8.942, 10.105, 8.14], [6.124, 3.7, 6.717], [1.508, 7.546, 6.002], [8.492, 1.073, 5.23], [9.701, 6.418, 10.094], [8.617, 0.231, 9.579], [1.029, 8.473, 9.95], [3.309, 4.565, 8.246], [6.03, 0.002, 5.129], [0.724, 1.404, 5.152], [4.623, 3.78, 10.5], [3.24, 2.498, 21.356], [4.99, 3.615, 21.637], [-0.257, 5.025, 21.155], [4.983, 4.986, 23.106], [5.649, 8.513, 14.437], [9.348, 0.242, 15.247], [6.794, 4.775, 19.0], [6.743, 1.032, 22.746], [6.741, 10.275, 21.164], [8.701, 7.06, 13.187], [1.489, 10.236, 23.118], [3.085, 10.366, 19.04], [6.738, 7.749, 21.347], [4.778, 9.09, 19.375], [3.027, 6.811, 18.197], [2.296, 5.454, 14.429], [0.582, 0.615, 12.553], [4.788, 7.868, 17.711], [10.071, 4.719, 18.943], [3.591, 5.127, 19.121], [3.228, 5.026, 21.155], [1.978, 2.53, 17.69], [8.494, 3.614, 21.64], [8.487, 4.988, 23.107], [1.412, 9.07, 19.496], [1.22, 7.809, 16.074], [8.496, 10.236, 23.116], [4.991, 10.237, 23.12], [4.988, 8.867, 21.647], [7.479, 7.195, 15.026], [3.237, 10.274, 21.163], [5.757, 0.868, 14.519], [-0.257, 2.499, 21.357], [3.234, 6.277, 22.74], [1.491, 3.616, 21.643], [-0.253, 9.994, 18.885], [-0.258, 10.276, 21.159], [-0.264, 7.75, 21.35], [4.994, 2.179, 23.166], [1.483, 7.429, 23.17], [5.374, 6.226, 18.76], [3.37, 4.295, 17.343], [1.24, 4.018, 16.243], [3.242, 1.029, 22.746], [5.057, 3.816, 19.581], [0.489, 6.013, 17.627], [8.434, 3.755, 19.649], [1.493, 2.178, 23.174], [4.988, 7.426, 23.168], [0.618, 9.917, 14.236], [4.676, 3.567, 13.33], [6.735, 6.279, 22.736], [9.806, 3.07, 17.748], [6.733, 5.025, 21.151], [1.908, 9.948, 15.799], [8.488, 8.867, 21.643], [-0.258, 1.028, 22.747], [10.053, 1.704, 14.076], [4.066, 7.001, 15.878], [2.354, 5.881, 16.429], [6.744, 2.5, 21.353], [8.484, 7.429, 23.167], [8.346, 9.177, 14.516], [1.536, 3.994, 19.357], [1.486, 8.867, 21.644], [3.236, 7.75, 21.356], [8.195, 1.562, 16.205], [3.6, 1.624, 18.347], [1.487, 4.987, 23.117], [8.492, 2.179, 23.173], [8.219, 1.105, 18.794], [-0.264, 6.281, 22.74], [1.183, 1.007, 18.805], [1.864, 2.077, 12.807], [7.089, 3.406, 17.489], [8.126, 7.551, 18.06], [1.23, 3.266, 14.334], [6.866, 7.791, 17.045], [7.516, 0.033, 19.699], [6.658, 5.361, 15.003], [2.004, 1.475, 15.925], [4.33, 7.605, 14.518], [6.247, 3.25, 14.831], [8.896, 8.607, 13.143], [9.911, 6.065, 12.891], [8.376, 6.095, 18.648], [8.369, 9.252, 19.59], [3.182, 9.119, 12.867], [9.214, 6.677, 15.812], [9.577, 8.247, 17.789]]}, "run_times": ["melt and quench of 2 cells with the learned potential PET-MAD, 64 runs (162 atoms): 1,854 to 4,591 s each on 4 vCPUs (AMD EPYC, Intel Xeon).", "r²SCAN relaxation, 128 runs (162 atoms): 320 to 6,192 s each on 16 vCPUs (AMD EPYC, Intel Xeon).", "HSE06 single point, 4 runs (162 atoms): 455 to 1,738 s each on 16 vCPUs (AMD EPYC, Intel Xeon)."]}